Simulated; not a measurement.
{"formula": "Cs2Li2HfS4", "space_group": "C2/m", "property": "spin–orbit splittings at the band edges", "method": {"name": "r²SCAN with spin–orbit coupling", "program": "dft", "known_error": "In our tests on 11 semiconductors with no atom heavier than tellurium, r²SCAN's split-off energies were typically 5% under the measured ones (in Carrier and Wei, arXiv:cond-mat/0403409), while its gaps are usually too narrow, and its spin splittings have had only one test against measurement (Sakano et al., arXiv:1205.3005)."}, "notes": ["The bands, and so the gap, were made self-consistent with spin–orbit coupling, with no atom moved.", "The crystal has an inversion, which with time reversal keeps every level twofold, so no band's spins are split.", "Coordinates of k are in the reciprocal axes of the conventional cell.", "The remaining notes are on the crystal's structure and ground state.", "The gap in r²SCAN is typically 20 to 30% too narrow, by our tests."], "structure": {"cell": {"a": 14.686, "b": 3.948, "c": 7.915, "beta": 108.16}, "sites": [["Cs", "4i", 0.1399, 0, 0.5615], ["Li", "4i", 0.3212, 0, 0.0189], ["Hf", "2a", 0, 0, 0], ["S", "4i", 0.1817, 0, 0.1442], ["S", "4i", 0.4841, 0, 0.2076]], "relaxed_in": "r²SCAN", "starting_structure": "a calculated one from the Alexandria database"}, "values": {"r²SCAN_gap_without_the_coupling_eV": 1.9, "r²SCAN_gap_with_the_coupling_eV": 1.89, "valence_top_at": "Γ", "conduction_bottom_at": "zone-boundary point k = (1, 0, 0)", "valence_spin_splitting_meV": 0, "valence_spin_splitting_coefficient_α_eV_Å": 0, "conduction_spin_splitting_meV": 0, "conduction_spin_splitting_coefficient_α_eV_Å": 0}, "ground_state": {"method": "r²SCAN", "program": "dft", "energy_above_hull_meV_per_atom": 34, "magnetic_order": "none"}, "notes_on_the_results": {"notes": ["Without the coupling, neither edge is a threefold level that lies clear of the other bands, so no split-off energy is given."]}, "run_times": {"this_property": ["r²SCAN+SOC single point with band energies (9 atoms, 48 k-points, with a search for the band edges over many further k-points): 16 s on 16 vCPUs (Intel Xeon)."]}}